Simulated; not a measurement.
{"formula": "BiI3", "space_group": "R-3", "property": "doping limits", "method": {"name": "r²SCAN+rVV10 supercells of the charged native defects, at one k-point, corrected for their size, and set against HSE06's band edges", "program": "VASP 6.6.1, with our DFT code for the band edges and the permittivity, and pydefect 0.10.1 for the correction", "known_error": "Where two crystals' limits differed by 0.75 eV or more, the one with the lower value had reached the higher measured carrier density in 26 of 26 p-type pairs, mostly against three oxides, and 36 of 47 n-type ones, and in wide gaps the limits can be too hopeful by 0.7 eV or more."}, "notes": ["The limits are from vacancies of Bi and I; interstitial Bi and I; the antisites I on Bi and Bi on I. Net charges are in brackets, with any spin. With its electrons paired, each is taken at its usual charges, or, if it has none, at growing charges of both signs, up to one that is too great for it, and beyond 4 only as far as its ions' full charges lead. Unpaired electrons are tried where one of those states has a level for them. A listed state needn't be the defect's stable one anywhere in the gap, and at a high charge may include carriers that the host traps beside it. The supercell has 48 atoms, and its images lie 13.5 Å apart. There, at one mean-value k-point, away from Γ, VASP relaxed 46 defect structures with PBEsol, and then, with r²SCAN+rVV10, each defect's best at each charge that it held. A relaxation stops, often at its first step in the second functional, once it is predicted to gain under 4 meV more in the first or 8 meV in the second, and that gain is counted. One that runs out of steps may have up to 50 meV left. The size correction (after Kumagai and Oba) uses a static permittivity of 6.1 to 16.1 by axis.", "A limit is the Fermi level at which the first of these native defects costs nothing, and says nothing of whether a dopant dissolves or is shallow. The growth may be as rich in I as the element is at 0 K, and isn't limited by the hot gas.", "The remaining notes are on the crystal's structure and ground state.", "Without spin–orbit coupling, the gap in r²SCAN+rVV10 of a compound of Pb, Bi or Po can be far wider than the real one, as it is in PbTe and Bi₂Te₃.", "With spin–orbit coupling a gap in r²SCAN+rVV10 is usually too narrow, so it needn't be nearer the real one than the gap without."], "structure": {"cell": {"a": 7.55, "c": 20.871}, "sites": [["Bi", "6c", 0, 0, 0.1666], ["I", "18f", 0.0033, 0.3353, 0.9198]], "relaxed_in": "r²SCAN+rVV10", "starting_structure": "a measured one from the Crystallography Open Database"}, "values": {"host_band_gap_eV": 3.08, "p_type_limit_above_valence_band_eV": 0.58, "n_type_limit_below_conduction_band_eV": 0.7, "growth_for_these_limits": "the best for each doping"}, "ground_state": {"method": "r²SCAN+rVV10", "program": "our DFT code", "energy_above_hull_meV_per_atom": 0, "magnetic_order": "none"}, "notes_on_the_results": {"notes": ["Aligned by the mean electrostatic potential, HSE06's valence-band top lies 0.26 eV below r²SCAN+rVV10's, and its conduction-band bottom 0.11 eV above r²SCAN+rVV10's, whose gap is 2.71 eV with the supercell's settings. These values leave out spin–orbit coupling, which narrows the ground state's gap by 1.22 eV. The chemical potentials are bounded by the crystal's competing phases, calculated in our DFT code with r²SCAN+rVV10 at 0 K. Any lower form of its own formula is ignored.", "p-type limit: 0.58 eV, counted from the valence-band top into the gap. With the Fermi level there, interstitial Bi (3+) costs nothing. This is in the growth that favours p-type doping most, with chemical potentials, counted from the elements at 0 K, of −2.05 eV for Bi and 0.00 eV for I, in equilibrium with elemental I.", "In that growth, with the Fermi level at the valence-band top, the formation energies, in the order in which the donors would pin it, are −1.75 eV for interstitial Bi (3+), −0.13 eV for interstitial I (2+, spin 1/2), −0.09 eV for Bi on I (4+), −0.01 eV for interstitial I (+), 0.17 eV for interstitial Bi (2+, spin 1/2), 0.16 eV for the I vacancy (+), 0.43 eV for I on Bi (2+), 0.74 eV for Bi on I (3+, spin 1/2), 0.73 eV for I on Bi (+, spin 1/2), 1.75 eV for Bi on I (2+) and 3.19 eV for Bi on I (+, spin 1/2). Interstitial Bi (3+) has 6 I at 3.14 Å.", "n-type limit: 0.70 eV, counted from the conduction-band bottom into the gap. With the Fermi level there, the Bi vacancy (3−) costs nothing. This is in the growth that favours n-type doping most, with chemical potentials, counted from the elements at 0 K, of 0.00 eV for Bi and −0.68 eV for I, in equilibrium with elemental Bi.", "In that growth, with the Fermi level at the conduction-band bottom, the formation energies, in the order in which the acceptors would pin it, are −2.10 eV for the Bi vacancy (3−), −0.71 eV for Bi on I (2−), −0.26 eV for the I vacancy (−), −0.47 eV for the I vacancy (2−, spin 1/2), −0.66 eV for I on Bi (4−), −0.15 eV for Bi on I (−, spin 1/2), −0.09 eV for the Bi vacancy (2−, spin 1/2), −0.11 eV for I on Bi (3−, spin 1/2), 0.31 eV for I on Bi (2−), 0.54 eV for interstitial I (−) and 2.18 eV for I on Bi (−, spin 1/2). Around the Bi vacancy (3−), its 6 nearest I (at first 3.09 Å away) move about 0.05 Å inwards.", "HSE06 often falls short in a gap this wide. DD-RSH-CAM, a hybrid whose exact exchange follows the crystal's screening in r²SCAN, puts the band edges 3.5 eV apart, by our DFT code and without spin–orbit coupling. With its edges in place of HSE06's, the same defects would give a p-type limit of 0.77 eV and an n-type limit of 0.94 eV. In our tests on four oxides and nitrides, published n-type limits lay within about 0.2 eV of DD-RSH-CAM's, and three p-type ones between the two hybrids'.", "Interstitial Bi (5+), interstitial Bi (4+), I on Bi (4+) and I on Bi (3+) are left out, since each doesn't hold that charge here, and takes electrons from the valence band or from distant atoms. Bi on I (4−) and Bi on I (3−) are left out, since each doesn't hold that charge here, and gives electrons to the conduction band or to distant atoms. Whether a defect holds a charge was tested only in PBEsol or r²SCAN, so a state that is left out might be held with the Fermi level between r²SCAN's band edge and HSE06's."]}, "run_times": {"this_property": ["Our DFT code, r²SCAN single point, 2 runs (8 atoms): 5 s (3×3×3 k-mesh) and 10 s (5×5×5 k-mesh) on 4 vCPUs (AMD EPYC).", "Our DFT code, r²SCAN single point with band energies, 3 runs (8 atoms, 3×3×3 k-mesh): from 9 s (bands at 25 k-points) to 12 s (bands at 52 k-points) on 4 vCPUs (AMD EPYC), summing to 32 s.", "Our DFT code, HSE06 single point with band energies (8 atoms, 3×3×3 k-mesh, bands at 4 k-points): 55 s on 16 vCPUs (AMD EPYC).", "Our DFT code, r²SCAN single point with band energies (8 atoms, 4×4×4 k-mesh, bands at 4 k-points): 13 s on 4 vCPUs (AMD EPYC).", "Our DFT code, r²SCAN DFPT Γ-point phonons, permittivity and Born charges with their ground state (8 atoms, 4×4×4 k-mesh, further k-points of its own for the field's response): 80 s on 4 vCPUs (AMD EPYC 9R45).", "pydefect, finite-size charge corrections, 68 runs: 2 to 3 s each on 4 vCPUs, summing to 2.4 min.", "Our DFT code, r²SCAN DFPT permittivity and Born charges with their ground state (8 atoms, 4×4×4 k-mesh, further k-points of its own for the field's response): 15 s on 16 vCPUs (AMD EPYC).", "Our DFT code, RPA@r²SCAN dielectric matrix at one q-point with its ground state (8 atoms, 1 k-point, 1,433 empty bands, 150 eV screening cutoff): 15 s on 16 vCPUs (AMD EPYC).", "Our DFT code, DD-RSH-CAM single point (8 atoms, 3×3×3 k-mesh): 24 s on 16 vCPUs (AMD EPYC).", "Our DFT code, DD-RSH-CAM's screened stand-in single point with band energies (8 atoms, 3×3×3 k-mesh, bands at 4 k-points): 97 s on 16 vCPUs (Intel Xeon).", "Its runs, timed or not, include those on the perfect crystal, and any on an element, but not those behind its hull of competing phases."]}}